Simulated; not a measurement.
{"formula": "Cs4K2BiAs", "space_group": "P-6m2", "property": "spin–orbit splittings at the band edges", "method": {"name": "r²SCAN with spin–orbit coupling", "program": "dft", "known_error": "In our tests on 11 semiconductors with no atom heavier than tellurium, r²SCAN's split-off energies were typically 5% under the measured ones (in Carrier and Wei, arXiv:cond-mat/0403409), while its gaps are usually too narrow, and its spin splittings have had only one test against measurement (Sakano et al., arXiv:1205.3005)."}, "notes": ["The bands, and so the gap, were made self-consistent with spin–orbit coupling, with no atom moved.", "Coordinates of k are in the reciprocal axes of the conventional cell.", "The remaining notes are on the crystal's structure and ground state.", "The ground state's two gaps alone don't show whether spin–orbit coupling has inverted the bands.", "Without spin–orbit coupling, the gap in r²SCAN+rVV10 of a compound of Pb, Bi or Po can be far wider than the real one, as it is in PbTe and Bi₂Te₃.", "With spin–orbit coupling a gap in r²SCAN+rVV10 is usually too narrow, unless the bands are inverted, so it needn't be nearer the real one than the gap without."], "caution": "Some of these results are doubtful; see the notes after them.", "values": {"r²SCAN_gap_without_the_coupling_eV": 0.38, "r²SCAN_gap_with_the_coupling_eV": 0.18, "valence_top_at": "near k = (0.48, 0.04, 0)", "conduction_bottom_at": "Γ", "valence_spin_splitting_meV": 17, "valence_spin_splitting_coefficient_α_eV_Å": 0.2, "conduction_spin_splitting_meV": 0, "conduction_spin_splitting_coefficient_α_eV_Å": "under 0.05"}, "structure": {"cell": {"a": 6.096, "c": 11.75}, "sites": [["Cs", "2g", 0, 0, 0.3403], ["Cs", "2h", "1/3", "2/3", 0.1739], ["K", "1e", "2/3", "1/3", 0], ["K", "1f", "2/3", "1/3", 0.5], ["Bi", "1a", 0, 0, 0], ["As", "1d", "1/3", "2/3", 0.5]], "relaxed_in": "r²SCAN+rVV10", "starting_structure": "a calculated one from the Open Quantum Materials Database"}, "ground_state": {"method": "r²SCAN+rVV10", "program": "dft", "energy_above_hull_meV_per_atom": 17, "magnetic_order": "none"}, "notes_on_the_results": {"notes": ["In so narrow a gap the coupling may have inverted the bands, which this calculation doesn't check.", "Without the coupling, neither edge is a threefold level that lies clear of the other bands, so no split-off energy is given.", "Spins at the valence edge: the band's two branches lie 17 meV apart. The edge lies 0.043 Å⁻¹ from M, where time reversal makes them meet, and 2.7 meV higher than the band there. Near M they part by 2αk, with a linear coefficient α of 0.20 eV Å along [0 1 0] and next to nothing across it. The spins keep mostly to one axis, along [0 0 1]. Their component along it makes up 99% of their squared length, with each direction of k weighted by its splitting squared. Rashba's pattern makes up 42% of the spins' squared length, with the same weights.", "Spins at the conduction edge: the band's two branches lie within 1 meV of each other. Near Γ they have no splitting that is linear in k, or one with a coefficient under 0.05 eV Å."]}, "run_times": {"this_property": ["r²SCAN single point, 2 runs (8 atoms): 12 s (32 k-points) and 17 s (144 k-points) on 4 vCPUs (Intel Xeon).", "r²SCAN single point with band energies, 2 runs (8 atoms, 75 k-points): 12 s (bands at 18 k-points) and 35 s (bands at 56 k-points) on 4 vCPUs (Intel Xeon).", "r²SCAN+SOC single point with band energies (8 atoms, 75 k-points, with a search for the band edges over many further k-points): 27 s on 16 vCPUs (Intel Xeon).", "Together these used 12 vCPU-minutes."]}}